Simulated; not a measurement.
{"series": "exchange with a surface group, as the site's atoms change (reaction: NH₃(g) + CH₃* → NH₂* + CH₄(g); crystal: GaN; face: (10-10); cover of the other sites: none; other atom's group: H)", "what_changes": "the site's atoms", "about": "These values are gathered from the members' own records, and the series may have further members that aren't given here. A pair of members is compared in the methods that have both. The methods disagree on it if two put it in opposite orders, each by more than any stated margin, and it's otherwise too close to tell if one is within that margin. Signs are counted likewise. A percentage is null where the mean size is within the margin. Agreement between methods doesn't show that they're right.", "quantities": [{"quantity": "the barrier from the lowest earlier minimum on the surface to the saddle, in eV", "methods_and_checks": ["Plane-wave PAW DFT on slabs in the DFT code, with no zero-point terms. A learned potential proposed the structures, r²SCAN+rVV10 converged them, and any other method is a single point on those. This sort of step hasn't been checked against measurements. Where 17 of our saddles' energies from the gas were set against experiments, mostly for small molecules on silicon and metals, r²SCAN+rVV10 was off by 0.38 eV on average (70% of their mean size), and too low in 16. On the same structures the error was 0.30 eV (55%) in rev-vdW-DF2, 0.28 eV (51%) in RPBE. RPBE has no dispersion term, so can put a state that dispersion binds, as it does a large adsorbed molecule, far too high. The methods' agreement is therefore also counted without it."], "members": [{"member": "at a surface Al atom next to N", "r²SCAN+rVV10": 1.32, "HSE06-D3(BJ)": 1.4, "rev-vdW-DF2": 1.29, "RPBE": 1.32, "ωB97M-V": 1.47}, {"member": "at a surface B atom next to N", "r²SCAN+rVV10": 1.91, "HSE06-D3(BJ)": 2.01, "rev-vdW-DF2": 1.85, "RPBE": 1.83, "ωB97M-V": 2.07}, {"member": "at a surface Ga atom", "note": "Only a later part of the step has a saddle."}, {"member": "at a surface In atom next to N", "r²SCAN+rVV10": 1.57, "HSE06-D3(BJ)": 1.66, "rev-vdW-DF2": 1.55, "RPBE": 1.57, "ωB97M-V": 1.76}, {"member": "at a surface Sc atom next to N", "r²SCAN+rVV10": 0.43, "HSE06-D3(BJ)": 0.54, "rev-vdW-DF2": 0.39, "RPBE": 0.43, "ωB97M-V": 0.66}], "agreement": {"margin": 0.03, "all methods but RPBE": {"on_each_member's_sign": {"agree": 4, "disagree": 0}, "on_each_pair's_order": {"agree": 6, "disagree": 0}}, "all methods": {"on_each_member's_sign": {"agree": 4, "disagree": 0}, "on_each_pair's_order": {"agree": 6, "disagree": 0}}, "HSE06-D3(BJ) against r²SCAN+rVV10": {"on_each_member's_sign": {"agree": 4, "disagree": 0}, "on_each_pair's_order": {"agree": 6, "disagree": 0}, "mean_difference": 0.095, "mean_absolute_difference_as_percent_of_the_mean_size": 7.3, "mean_absolute_difference_in_changes_between_members_as_percent_of_their_mean_size": 2.1}, "rev-vdW-DF2 against r²SCAN+rVV10": {"on_each_member's_sign": {"agree": 4, "disagree": 0}, "on_each_pair's_order": {"agree": 6, "disagree": 0}, "mean_difference": -0.0375, "mean_absolute_difference_as_percent_of_the_mean_size": 2.9, "mean_absolute_difference_in_changes_between_members_as_percent_of_their_mean_size": 2.8}, "ωB97M-V against r²SCAN+rVV10": {"on_each_member's_sign": {"agree": 4, "disagree": 0}, "on_each_pair's_order": {"agree": 6, "disagree": 0}, "mean_difference": 0.182, "mean_absolute_difference_as_percent_of_the_mean_size": 14.0, "mean_absolute_difference_in_changes_between_members_as_percent_of_their_mean_size": 5.8}, "RPBE against r²SCAN+rVV10": {"on_each_member's_sign": {"agree": 4, "disagree": 0}, "on_each_pair's_order": {"agree": 6, "disagree": 0}, "mean_difference": -0.02, "mean_absolute_difference_as_percent_of_the_mean_size": 1.5, "mean_absolute_difference_in_changes_between_members_as_percent_of_their_mean_size": 5.1}}}, {"quantity": "the largest rise on the whole way from the reactants to the products, any desorption included, in eV", "methods_and_checks": ["Plane-wave PAW DFT on slabs in the DFT code, with no zero-point terms. A learned potential proposed the structures, r²SCAN+rVV10 converged them, and any other method is a single point on those. This sort of step hasn't been checked against measurements. Where 17 of our saddles' energies from the gas were set against experiments, mostly for small molecules on silicon and metals, r²SCAN+rVV10 was off by 0.38 eV on average (70% of their mean size), and too low in 16. On the same structures the error was 0.30 eV (55%) in rev-vdW-DF2, 0.28 eV (51%) in RPBE. RPBE has no dispersion term, so can put a state that dispersion binds, as it does a large adsorbed molecule, far too high. The methods' agreement is therefore also counted without it."], "members": [{"member": "at a surface Al atom next to N", "r²SCAN+rVV10": 1.32, "HSE06-D3(BJ)": 1.4, "rev-vdW-DF2": 1.29, "RPBE": 1.32, "ωB97M-V": 1.47}, {"member": "at a surface B atom next to N", "r²SCAN+rVV10": 1.91, "HSE06-D3(BJ)": 2.01, "rev-vdW-DF2": 1.85, "RPBE": 1.83, "ωB97M-V": 2.07}, {"member": "at a surface Ga atom", "note": "Only a later part of the step has a saddle."}, {"member": "at a surface In atom next to N", "r²SCAN+rVV10": 1.57, "HSE06-D3(BJ)": 1.66, "rev-vdW-DF2": 1.55, "RPBE": 1.57, "ωB97M-V": 1.76}, {"member": "at a surface Sc atom next to N", "r²SCAN+rVV10": 0.43, "HSE06-D3(BJ)": 0.54, "rev-vdW-DF2": 0.39, "RPBE": 0.43, "ωB97M-V": 0.66}], "agreement": {"margin": 0.03, "all methods but RPBE": {"on_each_member's_sign": {"agree": 4, "disagree": 0}, "on_each_pair's_order": {"agree": 6, "disagree": 0}}, "all methods": {"on_each_member's_sign": {"agree": 4, "disagree": 0}, "on_each_pair's_order": {"agree": 6, "disagree": 0}}, "HSE06-D3(BJ) against r²SCAN+rVV10": {"on_each_member's_sign": {"agree": 4, "disagree": 0}, "on_each_pair's_order": {"agree": 6, "disagree": 0}, "mean_difference": 0.095, "mean_absolute_difference_as_percent_of_the_mean_size": 7.3, "mean_absolute_difference_in_changes_between_members_as_percent_of_their_mean_size": 2.1}, "rev-vdW-DF2 against r²SCAN+rVV10": {"on_each_member's_sign": {"agree": 4, "disagree": 0}, "on_each_pair's_order": {"agree": 6, "disagree": 0}, "mean_difference": -0.0375, "mean_absolute_difference_as_percent_of_the_mean_size": 2.9, "mean_absolute_difference_in_changes_between_members_as_percent_of_their_mean_size": 2.8}, "ωB97M-V against r²SCAN+rVV10": {"on_each_member's_sign": {"agree": 4, "disagree": 0}, "on_each_pair's_order": {"agree": 6, "disagree": 0}, "mean_difference": 0.182, "mean_absolute_difference_as_percent_of_the_mean_size": 14.0, "mean_absolute_difference_in_changes_between_members_as_percent_of_their_mean_size": 5.8}, "RPBE against r²SCAN+rVV10": {"on_each_member's_sign": {"agree": 4, "disagree": 0}, "on_each_pair's_order": {"agree": 6, "disagree": 0}, "mean_difference": -0.02, "mean_absolute_difference_as_percent_of_the_mean_size": 1.5, "mean_absolute_difference_in_changes_between_members_as_percent_of_their_mean_size": 5.1}}}, {"quantity": "the saddle's energy from the gas, in eV", "methods_and_checks": ["Plane-wave PAW DFT on slabs in the DFT code, with no zero-point terms. A learned potential proposed the structures, r²SCAN+rVV10 converged them, and any other method is a single point on those. This sort of step hasn't been checked against measurements. Where 17 of our saddles' energies from the gas were set against experiments, mostly for small molecules on silicon and metals, r²SCAN+rVV10 was off by 0.38 eV on average (70% of their mean size), and too low in 16. On the same structures the error was 0.30 eV (55%) in rev-vdW-DF2, 0.28 eV (51%) in RPBE. RPBE has no dispersion term, so can put a state that dispersion binds, as it does a large adsorbed molecule, far too high. The methods' agreement is therefore also counted without it."], "members": [{"member": "at a surface Al atom next to N", "r²SCAN+rVV10": -0.41, "HSE06-D3(BJ)": -0.32, "rev-vdW-DF2": -0.27, "RPBE": 0.29, "ωB97M-V": -0.23}, {"member": "at a surface B atom next to N", "r²SCAN+rVV10": 0.24, "HSE06-D3(BJ)": 0.35, "rev-vdW-DF2": 0.34, "RPBE": 0.83, "ωB97M-V": 0.42}, {"member": "at a surface Ga atom", "note": "Only a later part of the step has a saddle."}, {"member": "at a surface In atom next to N", "r²SCAN+rVV10": -0.07, "HSE06-D3(BJ)": 0.04, "rev-vdW-DF2": 0.08, "RPBE": 0.64, "ωB97M-V": 0.15}, {"member": "at a surface Sc atom next to N", "r²SCAN+rVV10": -1.32, "HSE06-D3(BJ)": -1.19, "rev-vdW-DF2": -1.21, "RPBE": -0.64, "ωB97M-V": -1.06}], "agreement": {"margin": 0.03, "all methods but RPBE": {"on_each_member's_sign": {"agree": 3, "disagree": 1}, "on_each_pair's_order": {"agree": 6, "disagree": 0}}, "all methods": {"on_each_member's_sign": {"agree": 2, "disagree": 2}, "on_each_pair's_order": {"agree": 6, "disagree": 0}}, "HSE06-D3(BJ) against r²SCAN+rVV10": {"on_each_member's_sign": {"agree": 3, "disagree": 1}, "on_each_pair's_order": {"agree": 6, "disagree": 0}, "mean_difference": 0.11, "mean_absolute_difference_as_percent_of_the_mean_size": 21.6, "mean_absolute_difference_in_changes_between_members_as_percent_of_their_mean_size": 2.4}, "rev-vdW-DF2 against r²SCAN+rVV10": {"on_each_member's_sign": {"agree": 3, "disagree": 1}, "on_each_pair's_order": {"agree": 6, "disagree": 0}, "mean_difference": 0.125, "mean_absolute_difference_as_percent_of_the_mean_size": 24.5, "mean_absolute_difference_in_changes_between_members_as_percent_of_their_mean_size": 3.6}, "ωB97M-V against r²SCAN+rVV10": {"on_each_member's_sign": {"agree": 3, "disagree": 1}, "on_each_pair's_order": {"agree": 6, "disagree": 0}, "mean_difference": 0.21, "mean_absolute_difference_as_percent_of_the_mean_size": 41.2, "mean_absolute_difference_in_changes_between_members_as_percent_of_their_mean_size": 5.6}, "RPBE against r²SCAN+rVV10": {"on_each_member's_sign": {"agree": 2, "disagree": 2}, "on_each_pair's_order": {"agree": 6, "disagree": 0}, "mean_difference": 0.67, "mean_absolute_difference_as_percent_of_the_mean_size": 131.4, "mean_absolute_difference_in_changes_between_members_as_percent_of_their_mean_size": 7.6}}}, {"quantity": "the adsorption energy, in eV", "methods_and_checks": ["Plane-wave PAW DFT on slabs in the DFT code, with no zero-point terms. A learned potential proposed the structures, r²SCAN+rVV10 converged them, and any other method is a single point on those. This sort of step hasn't been checked against measurements. Where 17 of our saddles' energies from the gas were set against experiments, mostly for small molecules on silicon and metals, r²SCAN+rVV10 was off by 0.38 eV on average (70% of their mean size), and too low in 16. On the same structures the error was 0.30 eV (55%) in rev-vdW-DF2, 0.28 eV (51%) in RPBE. RPBE has no dispersion term, so can put a state that dispersion binds, as it does a large adsorbed molecule, far too high. The methods' agreement is therefore also counted without it."], "members": [{"member": "at a surface Al atom next to N", "r²SCAN+rVV10": -1.73, "HSE06-D3(BJ)": -1.71, "rev-vdW-DF2": -1.56, "RPBE": -1.04, "ωB97M-V": -1.7}, {"member": "at a surface B atom next to N", "r²SCAN+rVV10": -1.68, "HSE06-D3(BJ)": -1.66, "rev-vdW-DF2": -1.51, "RPBE": -1.0, "ωB97M-V": -1.65}, {"member": "at a surface Ga atom", "note": "Its own record lists a doubt. Its path starts with one bond already parted, for which no saddle was located.", "r²SCAN+rVV10": -1.69, "HSE06-D3(BJ)": -1.67, "rev-vdW-DF2": -1.52, "RPBE": -0.99, "ωB97M-V": -1.66}, {"member": "at a surface In atom next to N", "r²SCAN+rVV10": -1.64, "HSE06-D3(BJ)": -1.62, "rev-vdW-DF2": -1.47, "RPBE": -0.93, "ωB97M-V": -1.61}, {"member": "at a surface Sc atom next to N", "r²SCAN+rVV10": -1.75, "HSE06-D3(BJ)": -1.73, "rev-vdW-DF2": -1.59, "RPBE": -1.07, "ωB97M-V": -1.72}], "agreement": {"margin": 0.03, "all methods but RPBE": {"on_each_member's_sign": {"agree": 5, "disagree": 0}, "on_each_pair's_order": {"agree": 8, "disagree": 0, "too_close_to_tell": 2}}, "all methods": {"on_each_member's_sign": {"agree": 5, "disagree": 0}, "on_each_pair's_order": {"agree": 8, "disagree": 0, "too_close_to_tell": 2}}, "HSE06-D3(BJ) against r²SCAN+rVV10": {"on_each_member's_sign": {"agree": 5, "disagree": 0}, "on_each_pair's_order": {"agree": 8, "disagree": 0, "too_close_to_tell": 2}, "mean_difference": 0.02, "mean_absolute_difference_as_percent_of_the_mean_size": 1.2, "mean_absolute_difference_in_changes_between_members_as_percent_of_their_mean_size": 0.0}, "rev-vdW-DF2 against r²SCAN+rVV10": {"on_each_member's_sign": {"agree": 5, "disagree": 0}, "on_each_pair's_order": {"agree": 8, "disagree": 0, "too_close_to_tell": 2}, "mean_difference": 0.168, "mean_absolute_difference_as_percent_of_the_mean_size": 9.9, "mean_absolute_difference_in_changes_between_members_as_percent_of_their_mean_size": 7.4}, "ωB97M-V against r²SCAN+rVV10": {"on_each_member's_sign": {"agree": 5, "disagree": 0}, "on_each_pair's_order": {"agree": 8, "disagree": 0, "too_close_to_tell": 2}, "mean_difference": 0.03, "mean_absolute_difference_as_percent_of_the_mean_size": 1.8, "mean_absolute_difference_in_changes_between_members_as_percent_of_their_mean_size": 0.0}, "RPBE against r²SCAN+rVV10": {"on_each_member's_sign": {"agree": 5, "disagree": 0}, "on_each_pair's_order": {"agree": 8, "disagree": 0, "too_close_to_tell": 2}, "mean_difference": 0.692, "mean_absolute_difference_as_percent_of_the_mean_size": 40.8, "mean_absolute_difference_in_changes_between_members_as_percent_of_their_mean_size": 29.6}}}, {"quantity": "the reaction energy, in eV", "methods_and_checks": ["Plane-wave PAW DFT on slabs in the DFT code, with no zero-point terms. A learned potential proposed the structures, r²SCAN+rVV10 converged them, and any other method is a single point on those. This sort of step hasn't been checked against measurements. Where 17 of our saddles' energies from the gas were set against experiments, mostly for small molecules on silicon and metals, r²SCAN+rVV10 was off by 0.38 eV on average (70% of their mean size), and too low in 16. On the same structures the error was 0.30 eV (55%) in rev-vdW-DF2, 0.28 eV (51%) in RPBE. RPBE has no dispersion term, so can put a state that dispersion binds, as it does a large adsorbed molecule, far too high. The methods' agreement is therefore also counted without it."], "members": [{"member": "at a surface Al atom next to N", "r²SCAN+rVV10": -0.91, "HSE06-D3(BJ)": -0.78, "rev-vdW-DF2": -0.91, "RPBE": -0.84, "ωB97M-V": -0.84}, {"member": "at a surface B atom next to N", "r²SCAN+rVV10": -0.72, "HSE06-D3(BJ)": -0.62, "rev-vdW-DF2": -0.63, "RPBE": -0.81, "ωB97M-V": -0.73}, {"member": "at a surface Ga atom", "note": "Its own record lists a doubt.", "r²SCAN+rVV10": -0.53, "HSE06-D3(BJ)": -0.42, "rev-vdW-DF2": -0.53, "RPBE": -0.47, "ωB97M-V": -0.46}, {"member": "at a surface In atom next to N", "r²SCAN+rVV10": -0.71, "HSE06-D3(BJ)": -0.56, "rev-vdW-DF2": -0.67, "RPBE": -0.52, "ωB97M-V": -0.59}, {"member": "at a surface Sc atom next to N", "r²SCAN+rVV10": -2.01, "HSE06-D3(BJ)": -1.86, "rev-vdW-DF2": -1.97, "RPBE": -1.81, "ωB97M-V": -1.94}], "agreement": {"margin": 0.03, "all methods but RPBE": {"on_each_member's_sign": {"agree": 5, "disagree": 0}, "on_each_pair's_order": {"agree": 9, "disagree": 1}}, "all methods": {"on_each_member's_sign": {"agree": 5, "disagree": 0}, "on_each_pair's_order": {"agree": 8, "disagree": 1, "too_close_to_tell": 1}}, "HSE06-D3(BJ) against r²SCAN+rVV10": {"on_each_member's_sign": {"agree": 5, "disagree": 0}, "on_each_pair's_order": {"agree": 9, "disagree": 0, "too_close_to_tell": 1}, "mean_difference": 0.128, "mean_absolute_difference_as_percent_of_the_mean_size": 13.1, "mean_absolute_difference_in_changes_between_members_as_percent_of_their_mean_size": 4.4}, "rev-vdW-DF2 against r²SCAN+rVV10": {"on_each_member's_sign": {"agree": 5, "disagree": 0}, "on_each_pair's_order": {"agree": 9, "disagree": 0, "too_close_to_tell": 1}, "mean_difference": 0.034, "mean_absolute_difference_as_percent_of_the_mean_size": 3.5, "mean_absolute_difference_in_changes_between_members_as_percent_of_their_mean_size": 7.0}, "ωB97M-V against r²SCAN+rVV10": {"on_each_member's_sign": {"agree": 5, "disagree": 0}, "on_each_pair's_order": {"agree": 9, "disagree": 0, "too_close_to_tell": 1}, "mean_difference": 0.064, "mean_absolute_difference_as_percent_of_the_mean_size": 7.0, "mean_absolute_difference_in_changes_between_members_as_percent_of_their_mean_size": 8.2}, "RPBE against r²SCAN+rVV10": {"on_each_member's_sign": {"agree": 5, "disagree": 0}, "on_each_pair's_order": {"agree": 8, "disagree": 0, "too_close_to_tell": 2}, "mean_difference": 0.086, "mean_absolute_difference_as_percent_of_the_mean_size": 12.5, "mean_absolute_difference_in_changes_between_members_as_percent_of_their_mean_size": 22.5}}}]}